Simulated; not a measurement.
{"formula": "CoC6O2N6H8", "space_group": "C2/m", "property": "electric field gradients and quadrupole couplings", "method": {"name": "r²SCAN+rVV10", "program": "dft", "known_error": "In our tests on 74 crystals, none a known magnet or with a U, 83 quadrupole couplings lay typically 10% from the measured ones, but small ones can be far off, and in four salts with nearly degenerate d orbitals Fe's Mössbauer splittings were mostly 1.6 to 3 times too large."}, "notes": ["The gradients are for atoms at rest. Vzz is the tensor's principal value of largest size. A coupling is the size of eQVzz/h, for the isotope's tabulated quadrupole moment Q (Stone, IAEA, INDC(NDS)-0833, 2021). A site's number counts its element's sites in the structure's order.", "The gradients are those of the magnetic state, whose order, uneven filling of the orbitals or slight distortion can give a site a gradient or an asymmetry that the structure's symmetry forbids. Where it makes a site's atoms differ, the largest is given. An NQR line leaves out the hyperfine field of that order, which would split it.", "Our tests had no ²H, and no ¹⁴N in a molecule. Where water or a CH₃, NH₃ or NH₄ group turns, a measured coupling is an average, and can be far smaller.", "The remaining notes are on the crystal's structure and ground state.", "Without a U, the gap in r²SCAN+rVV10 of a compound with moments on an open d shell can be several times too narrow.", "r²SCAN+rVV10 can choose the wrong magnetic order, or give one to a crystal that really has none."], "caution": "Some of these results are doubtful; see the notes after them.", "structure": {"cell": {"a": 11.84, "b": 7.31, "c": 6.358, "beta": 120}, "sites": [["Co", "2a", 0, 0, 0], ["C", "4i", 0.23, 0, 0.8824], ["C", "8j", 0.0838, 0.3456, 0.3516], ["O", "4i", 0.1853, 0, 0.0535], ["N", "4i", 0.3763, 0, 0.5326], ["N", "8j", 0.0533, 0.2012, 0.2634], ["H", "4i", 0.1444, 0, 0.7016], ["H", "4i", 0.2581, 0, 0.222], ["H", "8j", 0.2119, 0.3774, 0.0946]], "relaxed_in": "r²SCAN+rVV10", "starting_structure": "a measured one from the Crystallography Open Database"}, "values": {"sites": {"Co": {"Vzz_1e21_V_per_m2": -11.7, "asymmetry": 0.48, "Vzz_axis": "at 89° to its shortest bond (to O)", "isotope": "59Co", "quadrupole_coupling_size_MHz": 119, "highest_NQR_line_MHz": 24.9}, "C1": {"Vzz_1e21_V_per_m2": 4.62, "asymmetry": 0.11}, "C2": {"Vzz_1e21_V_per_m2": -2.48, "asymmetry": 0.06}, "O": {"Vzz_1e21_V_per_m2": -17.0, "asymmetry": 0.77, "isotope": "17O", "quadrupole_coupling_size_MHz": 10.5, "highest_NQR_line_MHz": 2.9}, "N1": {"Vzz_1e21_V_per_m2": 8.14, "asymmetry": 0.55, "isotope": "14N", "quadrupole_coupling_size_MHz": 4.02, "highest_NQR_line_MHz": 3.57}, "N2": {"Vzz_1e21_V_per_m2": -3.04, "asymmetry": 0.97, "isotope": "14N", "quadrupole_coupling_size_MHz": 1.5, "highest_NQR_line_MHz": 1.49}, "H1": {"Vzz_1e21_V_per_m2": 2.72, "asymmetry": 0.09, "isotope": "2H", "quadrupole_coupling_size_MHz": 0.188, "highest_NQR_line_MHz": 0.145}, "H2": {"Vzz_1e21_V_per_m2": 3.24, "asymmetry": 0.16, "isotope": "2H", "quadrupole_coupling_size_MHz": 0.224, "highest_NQR_line_MHz": 0.177}, "H3": {"Vzz_1e21_V_per_m2": 2.66, "asymmetry": 0.1, "isotope": "2H", "quadrupole_coupling_size_MHz": 0.184, "highest_NQR_line_MHz": 0.142}}}, "ground_state": {"method": "r²SCAN+rVV10", "program": "dft", "energy_above_hull_meV_per_atom": 290, "magnetic_order": "ferromagnetic", "kind_of_order_is_decided_in_this_method": false}, "notes_on_the_results": {"notes": ["By Löwdin's projections, Co's d orbitals hold 7.22 electrons, and dxy + dx²−y² − (dxz + dyz)/2 − dz² is −0.43, with z along the axis of Vzz. These counts move charge from anions to cations, so they compare only between sites with like neighbours, and to about 0.03 electron. A positive imbalance makes Vzz more positive, but uneven p orbitals, which aren't counted, often outweigh it.", "Where the asymmetry is near 1, Vzz's sign and axis say little.", "The remaining notes are on the crystal's structure and ground state.", "Its volume ends 6% smaller than in the measured structure from which it began. The calculation leaves out thermal and zero-point expansion.", "The magnetic order is undecided, since the lowest states are too close to rank with confidence.", "The gap depends on the order: in r²SCAN+rVV10 and on the same k-points, another state, with opposed spins and no net moment, has a gap that is 0.27 eV wider."]}, "run_times": {"this_property": ["r²SCAN+rVV10 single point with electric field gradients (23 atoms, 180 k-points, spin-polarised): 28 s on 16 vCPUs (AMD EPYC).", "r²SCAN+rVV10 single point (23 atoms, 180 k-points, spin-polarised): 32 s on 16 vCPUs (AMD EPYC).", "Together these used 16 vCPU-minutes."]}}